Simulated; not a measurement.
{"formula": "CdBi2", "space_group": "C2/m", "property": "Bader charges", "method": {"name": "r²SCAN+rVV10, with Bader's analysis of the density", "program": "our DFT code", "known_error": "In our tests on over 100 crystals, our DFT code's and VASP's mean charges of an element differed by 0.01 e in the median, and by about 0.3 e at most, in perchlorates, where our DFT code's match a calculation with all the electrons."}, "notes": ["A Bader charge is not an oxidation state: in a salt it's usually smaller, and in an alloy it also counts how the atoms share the space.", "Our own script averages the atoms' charges, and gives any maximum of the density on a bond between two like atoms of a non-metal or metalloid to those atoms.", "Electrons between the atoms, as in an electride, count as an atom's unless the density has a maximum there.", "The values leave out spin–orbit coupling."], "values": {"mean_charges_e": {"Cd": 0.13, "Bi": -0.07}, "mean_basin_volumes_Å3": {"Cd": 23.8, "Bi": 32.8}}, "structure": {"cell": {"a": 13.279, "b": 4.328, "c": 6.3, "beta": 99.33}, "sites": [["Cd", "4i", 0.1917, 0, 0.3386], ["Bi", "4i", 0.1595, 0, 0.8184], ["Bi", "4i", 0.4841, 0, 0.7495]], "relaxed_in": "r²SCAN+rVV10", "starting_structure": "a calculated one from the Open Quantum Materials Database"}, "ground_state": {"method": "r²SCAN+rVV10", "program": "our DFT code", "energy_above_hull_meV_per_atom": 91, "magnetic_order": "none"}, "notes_on_the_results": {"notes": ["The remaining notes are on the crystal's structure and ground state.", "Another structure of this formula, one built by analogy with a form of CdAs₂, in space group I4_122, lies 24 meV per atom below the crystal.", "Spin–orbit coupling takes the ground state's density of states at the Fermi level from 0.49 to 0.61 per eV per atom."]}, "run_times": {"this_property": ["Our DFT code, r²SCAN+rVV10 single point with Bader charges (6 atoms, 576 k-points): 14 s on 16 vCPUs (AMD EPYC)."]}}